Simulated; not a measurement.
{"series": "Responses to fields and strains: GaN with 8 X on cation sites and 8 Si on cation sites, in a cell of 48 formula units, as a film at -2% strain", "what_changes": "the element X", "about": "These values are gathered from the members' own records, and the series may have further members that aren't given here. A pair of members is compared in the methods that have both. The methods disagree on it if two put it in opposite orders, each by more than any stated margin, and it's otherwise too close to tell if one is within that margin. Signs are counted likewise. A percentage is null where the mean size is within the margin. Agreement between methods doesn't show that they're right.", "quantities": [{"quantity": "the wurtzite phase's static permittivity along c", "methods_and_checks": ["DFT, for one domain at 0 K, from structures that the learned potential PET-MAD proposed. Each functional has its own relaxations. Against measurements, the static permittivity of stress-free cells in r²SCAN+rVV10 had errors of +0 to +1% (2 values) in GaN."], "members": [{"member": "Mg", "r²SCAN+rVV10": 10.24, "r²SCAN": 10.34, "PBEsol": 10.89, "LDA": 10.46}, {"member": "Ca", "r²SCAN+rVV10": 11.84, "r²SCAN": 12.26, "PBEsol": 12.5, "LDA": 11.9}, {"member": "Zn", "r²SCAN+rVV10": 10.67, "r²SCAN": 10.79, "PBEsol": 11.35, "LDA": 10.87}], "agreement": {"margin": 0.05, "all methods": {"on_each_member's_sign": {"agree": 3, "disagree": 0}, "on_each_pair's_order": {"agree": 3, "disagree": 0}}, "r²SCAN against r²SCAN+rVV10": {"on_each_member's_sign": {"agree": 3, "disagree": 0}, "on_each_pair's_order": {"agree": 3, "disagree": 0}, "mean_difference": 0.213, "mean_absolute_difference_as_percent_of_the_mean_size": 2.0, "mean_absolute_difference_in_changes_between_members_as_percent_of_their_mean_size": 20.0}, "PBEsol against r²SCAN+rVV10": {"on_each_member's_sign": {"agree": 3, "disagree": 0}, "on_each_pair's_order": {"agree": 3, "disagree": 0}, "mean_difference": 0.663, "mean_absolute_difference_as_percent_of_the_mean_size": 6.1, "mean_absolute_difference_in_changes_between_members_as_percent_of_their_mean_size": 1.9}, "LDA against r²SCAN+rVV10": {"on_each_member's_sign": {"agree": 3, "disagree": 0}, "on_each_pair's_order": {"agree": 3, "disagree": 0}, "mean_difference": 0.16, "mean_absolute_difference_as_percent_of_the_mean_size": 1.5, "mean_absolute_difference_in_changes_between_members_as_percent_of_their_mean_size": 10.0}}}, {"quantity": "the wurtzite phase's e33, in C/m²", "methods_and_checks": ["DFT, for one domain at 0 K, from structures that the learned potential PET-MAD proposed. Each functional has its own relaxations. This quantity wasn't checked against measurements in GaN."], "members": [{"member": "Mg", "r²SCAN+rVV10": 0.64, "r²SCAN": 0.57, "PBEsol": 0.63, "LDA": 0.7}, {"member": "Ca", "r²SCAN+rVV10": 0.38, "r²SCAN": 0.19, "PBEsol": 0.39, "LDA": 0.53}, {"member": "Zn", "r²SCAN+rVV10": 0.52, "r²SCAN": 0.44, "PBEsol": 0.5, "LDA": 0.57}], "agreement": {"margin": 0.015, "all methods": {"on_each_member's_sign": {"agree": 3, "disagree": 0}, "on_each_pair's_order": {"agree": 3, "disagree": 0}}, "r²SCAN against r²SCAN+rVV10": {"on_each_member's_sign": {"agree": 3, "disagree": 0}, "on_each_pair's_order": {"agree": 3, "disagree": 0}, "mean_difference": -0.113, "mean_absolute_difference_as_percent_of_the_mean_size": 22.1, "mean_absolute_difference_in_changes_between_members_as_percent_of_their_mean_size": 46.2}, "PBEsol against r²SCAN+rVV10": {"on_each_member's_sign": {"agree": 3, "disagree": 0}, "on_each_pair's_order": {"agree": 3, "disagree": 0}, "mean_difference": -0.00667, "mean_absolute_difference_as_percent_of_the_mean_size": 2.6, "mean_absolute_difference_in_changes_between_members_as_percent_of_their_mean_size": 11.5}, "LDA against r²SCAN+rVV10": {"on_each_member's_sign": {"agree": 3, "disagree": 0}, "on_each_pair's_order": {"agree": 3, "disagree": 0}, "mean_difference": 0.0867, "mean_absolute_difference_as_percent_of_the_mean_size": 16.9, "mean_absolute_difference_in_changes_between_members_as_percent_of_their_mean_size": 38.5}}}, {"quantity": "the wurtzite phase's d33 with its plane clamped, in pm/V", "methods_and_checks": ["DFT, for one domain at 0 K, from structures that the learned potential PET-MAD proposed. Each functional has its own relaxations. This quantity wasn't checked against measurements in GaN."], "members": [{"member": "Mg", "r²SCAN+rVV10": 1.58, "r²SCAN": 1.43, "PBEsol": 1.65, "LDA": 1.73}, {"member": "Ca", "r²SCAN+rVV10": 1.19, "r²SCAN": 0.62, "PBEsol": 1.3, "LDA": 1.64}, {"member": "Zn", "r²SCAN+rVV10": 1.18, "r²SCAN": 1.02, "PBEsol": 1.2, "LDA": 1.28}], "agreement": {"margin": 0.05, "all methods": {"on_each_member's_sign": {"agree": 3, "disagree": 0}, "on_each_pair's_order": {"agree": 2, "disagree": 1}}, "r²SCAN against r²SCAN+rVV10": {"on_each_member's_sign": {"agree": 3, "disagree": 0}, "on_each_pair's_order": {"agree": 2, "disagree": 0, "too_close_to_tell": 1}, "mean_difference": -0.293, "mean_absolute_difference_as_percent_of_the_mean_size": 22.3, "mean_absolute_difference_in_changes_between_members_as_percent_of_their_mean_size": 105.0}, "PBEsol against r²SCAN+rVV10": {"on_each_member's_sign": {"agree": 3, "disagree": 0}, "on_each_pair's_order": {"agree": 2, "disagree": 0, "too_close_to_tell": 1}, "mean_difference": 0.0667, "mean_absolute_difference_as_percent_of_the_mean_size": 5.1, "mean_absolute_difference_in_changes_between_members_as_percent_of_their_mean_size": 22.5}, "LDA against r²SCAN+rVV10": {"on_each_member's_sign": {"agree": 3, "disagree": 0}, "on_each_pair's_order": {"agree": 2, "disagree": 0, "too_close_to_tell": 1}, "mean_difference": 0.233, "mean_absolute_difference_as_percent_of_the_mean_size": 17.7, "mean_absolute_difference_in_changes_between_members_as_percent_of_their_mean_size": 87.5}}}, {"quantity": "the wurtzite phase's thickness coupling kt², in %", "methods_and_checks": ["DFT, for one domain at 0 K, from structures that the learned potential PET-MAD proposed. Each functional has its own relaxations. This quantity wasn't checked against measurements in GaN."], "members": [{"member": "Mg", "r²SCAN+rVV10": 1.1, "r²SCAN": 0.9, "PBEsol": 1.1, "LDA": 1.3}, {"member": "Ca", "r²SCAN+rVV10": 0.4, "r²SCAN": 0.1, "PBEsol": 0.5, "LDA": 0.8}, {"member": "Zn", "r²SCAN+rVV10": 0.6, "r²SCAN": 0.5, "PBEsol": 0.6, "LDA": 0.8}], "agreement": {"margin": 0.15, "all methods": {"on_each_member's_sign": {"agree": 2, "disagree": 0, "too_close_to_tell": 1}, "on_each_pair's_order": {"agree": 2, "disagree": 0, "too_close_to_tell": 1}}, "r²SCAN against r²SCAN+rVV10": {"on_each_member's_sign": {"agree": 2, "disagree": 0, "too_close_to_tell": 1}, "on_each_pair's_order": {"agree": 3, "disagree": 0}, "mean_difference": -0.2, "mean_absolute_difference_as_percent_of_the_mean_size": 28.6, "mean_absolute_difference_in_changes_between_members_as_percent_of_their_mean_size": 28.6}, "PBEsol against r²SCAN+rVV10": {"on_each_member's_sign": {"agree": 3, "disagree": 0}, "on_each_pair's_order": {"agree": 2, "disagree": 0, "too_close_to_tell": 1}, "mean_difference": 0.0333, "mean_absolute_difference_as_percent_of_the_mean_size": 4.8, "mean_absolute_difference_in_changes_between_members_as_percent_of_their_mean_size": 14.3}, "LDA against r²SCAN+rVV10": {"on_each_member's_sign": {"agree": 3, "disagree": 0}, "on_each_pair's_order": {"agree": 2, "disagree": 0, "too_close_to_tell": 1}, "mean_difference": 0.267, "mean_absolute_difference_as_percent_of_the_mean_size": 38.1, "mean_absolute_difference_in_changes_between_members_as_percent_of_their_mean_size": 28.6}}}, {"quantity": "the wurtzite phase's C33, in GPa", "methods_and_checks": ["DFT, for one domain at 0 K, from structures that the learned potential PET-MAD proposed. Each functional has its own relaxations. Against measurements, the stiffness of stress-free cells in r²SCAN+rVV10 had errors of −2 to +5% (5 values) in GaN."], "members": [{"member": "Mg", "r²SCAN+rVV10": 404.0, "r²SCAN": 398.0, "PBEsol": 380.0, "LDA": 406.0}, {"member": "Ca", "r²SCAN+rVV10": 317.0, "r²SCAN": 308.0, "PBEsol": 301.0, "LDA": 324.0}, {"member": "Zn", "r²SCAN+rVV10": 438.0, "r²SCAN": 431.0, "PBEsol": 415.0, "LDA": 446.0}], "agreement": {"margin": 1.5, "all methods": {"on_each_member's_sign": {"agree": 3, "disagree": 0}, "on_each_pair's_order": {"agree": 3, "disagree": 0}}, "r²SCAN against r²SCAN+rVV10": {"on_each_member's_sign": {"agree": 3, "disagree": 0}, "on_each_pair's_order": {"agree": 3, "disagree": 0}, "mean_difference": -7.33, "mean_absolute_difference_as_percent_of_the_mean_size": 1.9, "mean_absolute_difference_in_changes_between_members_as_percent_of_their_mean_size": 2.5}, "PBEsol against r²SCAN+rVV10": {"on_each_member's_sign": {"agree": 3, "disagree": 0}, "on_each_pair's_order": {"agree": 3, "disagree": 0}, "mean_difference": -21.0, "mean_absolute_difference_as_percent_of_the_mean_size": 5.4, "mean_absolute_difference_in_changes_between_members_as_percent_of_their_mean_size": 6.6}, "LDA against r²SCAN+rVV10": {"on_each_member's_sign": {"agree": 3, "disagree": 0}, "on_each_pair's_order": {"agree": 3, "disagree": 0}, "mean_difference": 5.67, "mean_absolute_difference_as_percent_of_the_mean_size": 1.5, "mean_absolute_difference_in_changes_between_members_as_percent_of_their_mean_size": 5.0}}}]}